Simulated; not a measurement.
{"formula": "Ba2Ni5Ge4", "space_group": "C2/m", "property": "phonon-limited electrical resistivity", "method": {"name": "Harmonic phonons and their coupling to the electrons by linear response in r²SCAN, without spin–orbit coupling, and then the Boltzmann equation, whose result our own script scales to the converged plasma energy", "program": "dft", "known_error": "In our tests it gave 0.35 to 1.6 times the measured resistivities of 37 compounds, and typically 0.85 times."}, "notes": ["The mesh of phonons stands for a supercell 12 Å wide. The electrons' smearing of 0.4 eV, with which the phonons were calculated, can hide a weak charge-density wave. For the sums over the Fermi surface, the phonons and their coupling were interpolated onto a much denser mesh.", "The resistivity that is given without an axis is the inverse of the conductivity's mean over directions, the mean free path is a mean too, and the plasma energy a root mean square.", "Spin fluctuations are left out, and if they are strong here they would add to the resistivity.", "In our tests on 20 superconductors, λ in r²SCAN was typically 1.5 times the value inferred from experiment."], "caution": "Some of these results are doubtful; see the notes after them.", "values": {"resistivity_300K_microohm_cm": 69, "principal_resistivity_300K_microohm_cm": [38, 81, 200], "directions_of_principal_resistivity": ["along b", "at 20° to a", "at 49° to c"], "resistivity_rise_300K_percent_per_K": 0.35, "resistivity_77K_microohm_cm": 14, "resistivity_of_8nm_wire_along_best_of_three_axes_300K_microohm_cm": 46, "current_weighted_mean_free_path_300K_nm": 3.4, "drude_lifetime_300K_fs": 7.9, "electronic_thermal_conductivity_by_wiedemann_franz_300K_W_per_m_K": 11, "plasma_energy_eV": 3.0, "principal_plasma_energy_eV": [1.8, 2.8, 4.0], "directions_of_principal_plasma_energy": ["at 44° to c", "at 15° to a", "along b"], "root_mean_square_fermi_speed_1e6_m_per_s": 0.34, "states_of_both_spins_at_fermi_level_per_eV_per_atom": 0.57, "electron_phonon_coupling_lambda": 0.61, "transport_electron_phonon_coupling": 0.56, "phonon_energy_below_which_half_of_the_transport_coupling_lies_meV": 9.1, "phonon_energy_below_which_half_of_the_resistivity_at_77K_lies_meV": 8.2}, "structure": {"cell": {"a": 12.461, "b": 4.019, "c": 9.578, "beta": 118.68}, "sites": [["Ba", "4i", 0.3244, 0, 0.3568], ["Ni", "2a", 0, 0, 0], ["Ni", "4i", 0.1639, 0, 0.9255], ["Ni", "4i", 0.4651, 0, 0.8078], ["Ge", "4i", 0.0323, 0, 0.3022], ["Ge", "4i", 0.3562, 0, 0.9485]], "relaxed_in": "r²SCAN", "starting_structure": "a calculated one from the Materials Project"}, "ground_state": {"method": "r²SCAN", "program": "dft", "energy_above_hull_meV_per_atom": 2, "magnetic_order": "none"}, "notes_on_the_results": {"notes": ["In μΩ cm, the resistivity is 1207 times the transport coupling, λ_tr, over the square of the plasma energy in eV, times 0.98 for how fully 300 K excites the phonons, and times 0.94 for the rest: the current favours the states that scatter least, and the bands change within kT of the Fermi level. The rise with temperature and the value at 77 K are by Ziman's formula, which at 77 K lay 10 to 80% above the full Boltzmann equation in our tests.", "The wire is a square one along b, the best of three directions at right angles, whose walls scatter every electron diffusely. Wires in other directions may differ: in our two tests on cubic metals, they gave up to 7% more in NiAl, and about twice as much in ReO₃.", "The mean free path isn't scaled to the converged plasma energy, and its convergence with the mesh for the Fermi surface wasn't checked. With an eighth of the points on the mesh for the Fermi surface, the resistivity comes out within 1%, and the wire's differs by 1%. The full mesh's density of states is within 3% of the converged one. The phonons' own mesh wasn't refined. The phonons were calculated directly at none of the wavevectors that would double the primitive cell, so an instability there could be missed.", "The remaining notes are on the crystal's structure and ground state.", "Learned potentials relaxed some other structures of this formula and put them higher, and DFT didn't calculate them, so one may still be lower."]}, "run_times": {"this_property": ["r²SCAN single point (11 atoms, 48 k-points): 14 s on 4 vCPUs (Intel Xeon).", "r²SCAN single point (11 atoms, 432 k-points): 14 s on 16 vCPUs (AMD EPYC).", "r²SCAN relaxation (11 atoms, 200 k-points, 6 steps): 20 s on 16 vCPUs (Intel Xeon).", "r²SCAN DFPT electron–phonon coupling with its ground state, Boltzmann resistivity and Eliashberg equations (11 atoms, 243 k-points, 9-point q-mesh, 4,608-point fine k- and q-mesh): 2.7 h on 60 vCPUs (Intel Xeon).", "Together these used 160 vCPU-hours."]}}